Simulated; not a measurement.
{"formula": "C10H12BrNO3S", "space_group": "P2_1", "property": "spin–orbit splittings at the band edges", "method": {"name": "r²SCAN with spin–orbit coupling", "program": "dft", "known_error": "In our tests on 11 semiconductors with no atom heavier than tellurium, r²SCAN's split-off energies were typically 5% under the measured ones (in Carrier and Wei, arXiv:cond-mat/0403409), while its gaps are usually too narrow, and its spin splittings have had only one test against measurement (Sakano et al., arXiv:1205.3005)."}, "notes": ["The bands, and so the gap, were made self-consistent with spin–orbit coupling, with no atom moved.", "Coordinates of k are in the reciprocal axes of the conventional cell.", "The remaining notes are on the crystal's structure and ground state.", "In a crystal of molecules, the gap in r²SCAN+rVV10 was typically 35 to 45% narrower than by G₀W₀ in our tests."], "structure": {"cell": {"a": 6.144, "b": 8.1, "c": 11.365, "beta": 94.37}, "sites": [["C", "2a", 0.0233, 0, 0.0285], ["C", "2a", 0.0319, 0.2207, 0.3025], ["C", "2a", 0.081, 0.3423, 0.4026], ["C", "2a", 0.1225, 0.0113, 0.9228], ["C", "2a", 0.1308, 0.9182, 0.1241], ["C", "2a", 0.3285, 0.9421, 0.9158], ["C", "2a", 0.3378, 0.8513, 0.1163], ["C", "2a", 0.3354, 0.053, 0.3852], ["C", "2a", 0.3702, 0.1802, 0.4827], ["C", "2a", 0.4376, 0.8628, 0.0113], ["H", "2a", -0.0169, 0.3112, 0.4763], ["H", "2a", 0.0397, 0.0714, 0.8468], ["H", "2a", 0.043, 0.4677, 0.3729], ["H", "2a", 0.143, 0.7174, 0.7211], ["H", "2a", 0.1376, 0.5522, 0.9641], ["H", "2a", 0.1175, 0.2575, 0.2252], ["H", "2a", 0.2766, 0.1466, 0.5576], ["H", "2a", 0.3783, 0.9311, 0.4196], ["H", "2a", 0.4205, 0.7896, 0.1913], ["H", "2a", 0.4388, 0.0816, 0.3133], ["H", "2a", 0.4019, 0.3101, 0.9958], ["H", "2a", 0.4566, 0.6851, 0.4876], ["O", "2a", 0.0943, 0.7525, 0.3165], ["O", "2a", 0.2202, 0.4249, 0.7628], ["O", "2a", 0.3067, 0.3409, 0.4423], ["N", "2a", 0.103, 0.0557, 0.3429], ["S", "2a", 0.0111, 0.9014, 0.2601], ["Br", "2a", 0.466, 0.9502, 0.772]], "relaxed_in": "r²SCAN+rVV10", "starting_structure": "a measured one from the Crystallography Open Database"}, "values": {"r²SCAN_gap_without_the_coupling_eV": 3.66, "r²SCAN_gap_with_the_coupling_eV": 3.66, "valence_top_at": "near k = (0.35, 0, −0.21)", "conduction_bottom_at": "zone-boundary point k = (0, 0, 0.5)", "valence_spin_splitting_meV": 13, "valence_spin_splitting_coefficient_α_eV_Å": 0.05, "conduction_spin_splitting_meV": 0, "conduction_spin_splitting_coefficient_α_eV_Å": "under 0.05"}, "ground_state": {"method": "r²SCAN+rVV10", "program": "dft", "energy_above_hull_meV_per_atom": 282, "magnetic_order": "none"}, "notes_on_the_results": {"notes": ["Without the coupling, neither edge is a threefold level that lies clear of the other bands, so no split-off energy is given.", "Spins at the valence edge: the band's two branches lie 13 meV apart. The edge lies 0.196 Å⁻¹ from the zone-boundary point k = (0.5, 0, 0), where time reversal makes them meet, and 6.5 meV higher than the band there. Near that point they part by 2αk, with a linear coefficient α of 0.05 eV Å roughly along [2 0 1] and next to nothing across it. The spins keep mostly to one axis, along [3 0 −2]. Their component along it makes up 98% of their squared length, with each direction of k weighted by its splitting squared. Rashba's pattern makes up 58% of the spins' squared length, with the same weights.", "Spins at the conduction edge: the band's two branches lie within 1 meV of each other. Near the zone-boundary point k = (0, 0, 0.5) they have no splitting that is linear in k, or one with a coefficient under 0.05 eV Å. The fit gives about 0.014, which is too small to be resolved here.", "The remaining notes are on the crystal's structure and ground state.", "Its volume ends 7% smaller than in the measured structure from which it began. The calculation leaves out thermal and zero-point expansion."]}, "run_times": {"this_property": ["r²SCAN single point, 2 runs (56 atoms): 9 s (16 k-points) and 19 s (72 k-points) on 16 vCPUs (AMD EPYC).", "r²SCAN single point with band energies, 2 runs (56 atoms, 16 k-points): 25 s (bands at 33 k-points) and 33 s (bands at 55 k-points) on 16 vCPUs.", "r²SCAN+SOC single point with band energies (56 atoms, 16 k-points, with a search for the band edges over many further k-points): 2.1 min on 16 vCPUs (AMD EPYC).", "Together these used 56 vCPU-minutes."]}}